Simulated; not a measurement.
{"formula": "Ag2Ga2Se3S", "space_group": "C2", "property": "point defect", "of": {"defect": "Ga on Ag's site"}, "method": {"name": "HSE06 supercell at one k-point, with the atoms held where r²SCAN left them after a search in PBEsol, and corrected for its size", "program": "VASP 6.6.1, with our DFT code for the band gap and the permittivities, and pydefect 0.10.1 for the correction", "known_error": "This sort of defect wasn't checked systematically, but donors' levels deeper than 0.1 eV were 0.3 eV from measured ones on average, and anion vacancies' 0.5 eV."}, "notes": ["Charges from +2 to 0 were calculated, in a supercell of 48 atoms whose images lie 10.9 Å apart. There, at one mean-value k-point, away from Γ, VASP relaxed nine defect structures with PBEsol, and then, with r²SCAN, the best at each charge that the defect held. A relaxation stops, often at its first step in the second functional, once it is predicted to gain under 4 meV more in the first or 8 meV in the second, and that gain is counted. One that runs out of steps may have up to 50 meV left. The size correction (after Kumagai and Oba) uses a static permittivity of 10.1 to 10.4 by axis.", "The remaining notes are on the crystal's structure and ground state.", "r²SCAN puts Cu's and Ag's filled d levels too high, so such a compound's gap is typically 0.6 to 1.1 eV too narrow, and can close."], "caution": "Some of these results are doubtful; see the notes after them.", "structure": {"cell": {"a": 12.29, "b": 6.011, "c": 5.883, "beta": 118.43}, "sites": [["Ag", "4c", 0.1139, 0, 0.8276], ["Ga", "4c", 0.1246, 0.4961, 0.3764], ["Se", "2a", 0, 0.7206, 0], ["Se", "4c", 0.2429, 0.2359, 0.2699], ["S", "2b", 0, 0.3002, 0.5]], "relaxed_in": "r²SCAN", "starting_structure": "a calculated one from the Materials Project"}, "values": {"host_band_gap_eV": 1.64, "stable_charges": [2, 0], "further_charges_may_be_stable": true, "transition_levels": [{"charges": "+2/0", "above_valence_band_eV": 1.18, "below_conduction_band_eV": 0.46}]}, "ground_state": {"method": "r²SCAN", "program": "our DFT code", "energy_above_hull_meV_per_atom": 2, "magnetic_order": "none"}, "notes_on_the_results": {"notes": ["VASP then ran HSE06 on four of the defect's structures and on the perfect cell, with the atoms held. Those are the states that were stable in r²SCAN or might become so, and the hybrid hasn't tested any other charge. The valence-band top is the perfect cell's highest level, moved by r²SCAN's step from its k-point to the true top, and the gap of 1.6 eV is HSE06's by our DFT code.", "As the Fermi level rises through the gap, the defect's charge goes from +2 to 0. (+2/0) lies 1.18 eV above the valence-band top and 0.46 eV below the conduction-band bottom. It takes more than one electron at once, but there the charge +1 lies 0.01 eV higher, so near that a negative U isn't shown. No negative state was found to be stable in the gap.", "Counting from the valence-band top, the study from r²SCAN's energies, in the same gap, has (+2/+1) at 1.12 eV; (+1/0) at 1.12 eV.", "At a charge of +2, it has 1 S at 2.38 Å and 3 Se at 2.48 Å, where Ag had 1 S at 2.52 Å and 3 Se at 2.63 to 2.71 Å. At a charge of 0, it has 1 S at 2.67 Å, 3 Se at 2.75 to 3.03 Å and 1 Ag at 2.91 Å, where Ag had 1 S at 2.52 Å and 3 Se at 2.63 to 2.71 Å, and lies 0.6 Å off the site.", "No run was made at a negative charge, since the search stops where PBEsol shows no level of the defect's own for more electrons, so such a state isn't ruled out.", "Places off the site weren't searched at a charge of +2, and so small an ion may lie lower at one. Only the nearest neighbours are listed, so longer bonds may be left out."]}, "run_times": {"this_property": ["Our DFT code, r²SCAN single point (8 atoms, 60 k-points): 11 s on 4 vCPUs (AMD EPYC).", "Our DFT code, HSE06 single point with band energies (8 atoms, 75 k-points, bands at 1 k-point): 1.7 min on 16 vCPUs (AMD EPYC).", "Our DFT code, r²SCAN single point with band energies (8 atoms, 5×5×5 k-mesh, bands at 4 k-points): 20 s on 4 vCPUs (AMD EPYC).", "Our DFT code, r²SCAN DFPT Γ-point phonons, permittivity and Born charges with their ground state (8 atoms, 135 k-points, 594-point k-mesh for the density and further k-points of its own for the field's response): 5.2 min on 16 vCPUs (AMD EPYC).", "pydefect, finite-size charge corrections, 13 runs: 2 to 3 s each on 4 vCPUs (AMD EPYC), summing to 29 s.", "Its runs, timed or not, include those on the perfect crystal, and the semilocal search for the defect's structures."]}}